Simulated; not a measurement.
{"formula": "CuMgP4O12", "space_group": "C2/c", "property": "magnetic ground state among collinear orders", "method": {"name": "r²SCAN+U (U = 3 eV on Cu)", "program": "dft", "known_error": "It can choose the wrong order, or give one to a crystal that really has none, and on three antiferromagnets of divalent Cu in our tests, r²SCAN with a U made the strongest coupling 1.3 to 1.9 times the measured one. Its competing phases and elements may have used one too. Put on one zero, their energies agreed within 0.13 meV per atom in nine of ten, but about one magnetic run in fifty ended in another state."}, "notes": ["The moments are spins alone, and a site's is that within a sphere whose radius is about 0.4 of its atom's shortest bond.", "A label such as O2 counts that element's sites, in the structure's order.", "In our tests on ten oxides and oxychlorides of divalent Cu, the gap in r²SCAN with a U missed measured ones by 0.4 eV on average, and was from 1.0 too narrow to 0.4 too wide."], "caution": "Some of these results are doubtful; see the notes after them.", "structure": {"cell": {"a": 11.629, "b": 8.337, "c": 9.897, "beta": 119.07}, "sites": [["Cu", "4c", 0.25, 0.25, 0], ["Mg", "4e", 0, 0.5478, 0.25], ["P", "8f", 0.01, 0.2379, 0.4783], ["P", "8f", 0.1962, 0.0102, 0.7064], ["O", "8f", 0.0362, 0.3775, 0.4074], ["O", "8f", 0.0523, 0.2632, 0.9201], ["O", "8f", 0.0749, 0.1097, 0.1531], ["O", "8f", 0.1452, 0.1442, 0.5745], ["O", "8f", 0.1943, 0.4254, 0.8022], ["O", "8f", 0.2217, 0.0781, 0.8563]], "relaxed_in": "r²SCAN+U (U = 3 eV on Cu)", "starting_structure": "a calculated one from the Materials Project"}, "values": {"magnetic_order": "ferromagnetic", "kind_of_order_is_decided_in_this_method": false, "net_moment_μB_per_formula_unit": 1.0, "magnetisation_T": 0.056, "site_moments_μB": {"Cu": 0.8, "O2": 0.03, "O6": 0.03}, "list_of_orders": [{"order": "parallel spins", "energy_meV_per_magnetic_atom": 0}, {"order": "spins opposed in all of the Cu–Cu pairs at 5.51 Å, none at 6.47 Å and all at 7.15 Å", "energy_meV_per_magnetic_atom": 0.0}, {"order": "spins opposed in half of the Cu–Cu pairs at 5.51 Å, half at 6.47 Å and all at 7.15 Å", "energy_meV_per_magnetic_atom": 0.2}, {"order": "spins opposed in half of the Cu–Cu pairs at 5.51 Å, half at 6.47 Å and none at 7.15 Å", "energy_meV_per_magnetic_atom": 0.2}]}, "ground_state": {"method": "r²SCAN+U", "program": "dft", "energy_above_hull_meV_per_atom": 3}, "notes_on_the_results": {"notes": ["By their coarse meshes of k-points, the list's energies can be several meV off.", "The lowest orders that were compared lie within 1 meV per magnetic atom of each other, so in this method the crystal would order only below about 10 K, if at all, unless other pairs of spins couple more strongly.", "The magnetic order is undecided, since the lowest states are too close to rank with confidence. One of them has opposed spins and no net moment, and the values are for another.", "This is the lowest state found from seven collinear starts. The list's distances and energies, per Cu, are from rougher runs with fewer k-points, on the structure relaxed from parallel spins. With the full k-points, and relaxed only where that promised a gain, the best other state lies within 0.1 meV per Cu of it. In the rougher runs, an opposed order at +0.4 meV per Cu has a gap in r²SCAN+U that is 0.09 eV wider than parallel spins'. The list leaves out further states, from +0.4 up.", "The electrons with a U may settle in several states, and this is the lowest that a search found in this cell."]}}